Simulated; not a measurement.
{"formula": "AmB4O8", "space_group": "C2/c", "property": "Bader charges", "method": {"name": "r²SCAN, with Bader's analysis of the density", "program": "our DFT code", "known_error": "In our tests on over 100 crystals, our DFT code's and VASP's mean charges of an element differed by 0.01 e in the median, and by about 0.3 e at most, in perchlorates, where our DFT code's match a calculation with all the electrons."}, "notes": ["Sites are numbered by element in the order of the structure's list, and are given only where an element's atoms differ by 0.05 e or more.", "A Bader charge is not an oxidation state: in a salt it's usually smaller, and in an alloy it also counts how the atoms share the space.", "Our own script averages the atoms' charges, and gives any maximum of the density on a bond between two like atoms of a non-metal or metalloid to those atoms.", "The values leave out spin–orbit coupling.", "The remaining notes are on the crystal's structure and ground state.", "Nearly all the compounds of Am from which the hull is built are copies of like elements' compounds, so a missing competing phase is likelier than usual.", "A partly filled 5f shell has several states in r²SCAN, and a calculation can end in one that is up to 0.1 eV per atom above the lowest, with another gap and another ranking of the magnetic orders. In our tests against measurement, r²SCAN bound trivalent americium too weakly, by about 0.8 eV for each Am atom, and tetravalent by 0.4. So it can make americium divalent where it really isn't.", "r²SCAN puts the filled 5f levels of americium too high and the empty ones too low, so the real gap may be much wider than r²SCAN's, as it was by 1.5 to 2 eV in our tests of three dioxides.", "The ground state's two gaps alone don't show whether spin–orbit coupling has inverted the bands.", "With spin–orbit coupling a gap in r²SCAN is usually too narrow, unless the bands are inverted, so it needn't be nearer the real one than the gap without.", "r²SCAN can choose the wrong magnetic order, or give one to a crystal that really has none."], "caution": "The crystal's structure or ground state is in some doubt; see the notes after the results.", "structure": {"cell": {"a": 15.791, "b": 4.232, "c": 7.263, "beta": 113.63}, "sites": [["Am", "4e", 0, 0.1501, 0.25], ["B", "8f", 0.1404, 0.3096, 0.9984], ["B", "8f", 0.1947, 0.2004, 0.7053], ["O", "8f", 0.0518, 0.2232, 1.0011], ["O", "8f", 0.1317, 0.1959, 0.8039], ["O", "8f", 0.1538, 0.3542, 0.5138], ["O", "8f", 0.2167, 0.1409, 0.1691]], "relaxed_in": "r²SCAN", "starting_structure": "a guess, made by putting other elements into another crystal's structure, with its cell estimated from like compounds, by learned potentials and a fit to DFT's volumes"}, "values": {"mean_charges_e": {"Am": 2.46, "B": 2.44, "O": -1.53}, "charges_of_unlike_sites_e": {"O1": -1.34, "O2": -1.57, "O3": -1.58, "O4": -1.63}, "mean_basin_volumes_Å3": {"Am": 15.7, "B": 1.1, "O": 11.4}}, "ground_state": {"method": "r²SCAN", "program": "our DFT code", "energy_above_hull_meV_per_atom": 16, "magnetic_order": "ferromagnetic", "kind_of_order_is_decided_in_this_method": false}, "notes_on_the_results": {"notes": ["The remaining notes are on the crystal's structure and ground state.", "The ground state's moments on americium are the spins alone, without the orbital moments that spin–orbit coupling brings. The real moments on americium, and their order, may be quite different, or they may vanish.", "The magnetic order is undecided, since the lowest states are too close to rank with confidence.", "The gap depends on the order: in r²SCAN and on the same k-points, another state, with opposed spins and no net moment, has a gap that is 0.06 eV wider."]}, "run_times": {"this_property": ["Our DFT code, r²SCAN single point with Bader charges (26 atoms, 200 k-points, spin-polarised): 41 s on 16 vCPUs (Intel Xeon)."]}}